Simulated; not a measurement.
{"formula": "Zr4ON3", "space_group": "Cmmm", "property": "Raman spectrum", "method": {"name": "harmonic modes at Γ, from force constants by perturbation theory in r²SCAN", "program": "The DFT code, with our own scripts for the modes and their symmetries", "known_error": "In our tests on 8 metals, half of 23 measured Raman lines were met within 2.1%, but three were 13 to 15% off."}, "notes": ["The lines' areas aren't calculated.", "The k-points can move a metal's low modes far: in our tests a denser mesh raised one by half in one metal, and made a large imaginary one real in another."], "caution": "Some of these results are doubtful; see the notes after them.", "structure": {"cell": {"a": 6.481, "b": 9.189, "c": 3.252}, "sites": [["Zr", "4g", 0.2345, 0, 0], ["Zr", "4j", 0, 0.2413, 0.5], ["O", "2c", 0.5, 0, 0.5], ["N", "2d", 0, 0, 0.5], ["N", "4e", 0.25, 0.25, 0]], "relaxed_in": "r²SCAN", "starting_structure": "a calculated one from the Alexandria database"}, "values": {"lines_allowed_by_symmetry": 6, "strongest_line_cm-1": null, "strongest_line_percent_of_area": null, "strongest_line_efficiency_1e-9_per_cm_per_sr": null, "total_efficiency_1e-9_per_cm_per_sr": null, "lines": [{"frequency_cm-1": 151, "symmetry": "B3g", "kinetic_energy_and_motion": "Zr 100%"}, {"frequency_cm-1": 161, "symmetry": "B1g", "kinetic_energy_and_motion": "Zr 100%"}, {"frequency_cm-1": 168, "symmetry": "B2g", "kinetic_energy_and_motion": "Zr 100%"}, {"frequency_cm-1": 175, "symmetry": "Ag", "kinetic_energy_and_motion": "Zr 100%"}, {"frequency_cm-1": 190, "symmetry": "B1g", "kinetic_energy_and_motion": "Zr 100%"}, {"frequency_cm-1": 235, "symmetry": "Ag", "kinetic_energy_and_motion": "Zr 100%"}], "optical_modes_by_where_symmetry_allows_them": {"Raman": "2Ag + 2B1g + B2g + B3g", "infrared": "4B1u + 5B2u + 5B3u", "neither Raman nor infrared": "Au"}}, "ground_state": {"method": "r²SCAN", "program": "dft", "energy_above_hull_meV_per_atom": 78, "magnetic_order": "none"}, "notes_on_the_results": {"notes": ["In r²SCAN the crystal has no gap, so any laser would be in resonance.", "A separate calculation of its harmonic spectrum, by frozen waves, found no imaginary mode at its own wavevectors."]}, "run_times": {"this_property": ["r²SCAN DFPT Γ-point phonons with their ground state (8 atoms, 960 k-points): 7.8 min on 16 vCPUs (Intel Xeon)."]}}